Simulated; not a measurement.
{"formula": "ErMn4Al8", "space_group": "I4/mmm", "property": "surface energy and work function", "of": {"face": "(1 0 1)", "terminations": ["half a plane of Al, with Al at 0.27 Å and Mn2Al2 at 0.97 Å beneath it as cut", "half a plane of Al, with ErMn2Al2 at 1.23 Å beneath it as cut"]}, "method": {"name": "r²SCAN on a slab", "program": "our DFT code", "known_error": "In our r²SCAN tests on four faces of Fe and Ni, work functions were 0.25 to 1.0 eV too low, and Fe's mean surface energy matched measurement; other magnets' are untested."}, "notes": ["The slab was started in the crystal's magnetic order, and no other was tried at the face.", "The surface stress is rough: in our test on one face of a metal, it went from 0.8 to 1.9 N/m with the mesh and the thickness.", "The moments are sizes, for each element's outermost atoms, however deep those lie. Each is within a sphere whose radius is about 0.4 of its atom's shortest bond, so a change in that bond at the face changes the value by that alone.", "The cut leaves half of one plane on each side, and a face that ends in a whole plane can have very different values.", "The cut breaks 22.1 Al–Al (2.76 to 3.22 Å), 17.7 Mn–Al (2.57 to 2.68 Å), 11.0 Er–Al (3.03 to 3.20 Å), 4.4 Er–Mn (3.38 Å) and 4.4 Mn–Mn (2.54 Å) bonds per nm², for the two new faces together.", "The slab's two sides differ, so its energy and stress are their means, and any pair of numbers is in the order of the terminations.", "The slab is bare and stoichiometric. A learned potential (PET-OMat) chose its cut and starting positions, from which r²SCAN relaxed it, with its middle held. A reconstruction may have been missed, and no other thickness was tried.", "The remaining notes are on the crystal's structure and ground state.", "Er is calculated as trivalent, with its 4f electrons held in the core, so their moment and levels are left out. Its PAW file is pslibrary's, regenerated with an added f projector that was set by agreement with VASP.", "A non-collinear magnetic order, of which none was calculated, may be lower.", "r²SCAN can give a metal moments that are too large, or that the real one lacks, and can choose the wrong order."], "caution": "The crystal's structure or ground state is in some doubt; see the notes after the results.", "structure": {"cell": {"a": 8.864, "c": 5.077}, "sites": [["Er", "2a", 0, 0, 0], ["Mn", "8f", 0.25, 0.25, 0.25], ["Al", "8i", 0.3414, 0, 0], ["Al", "8j", 0.2795, 0.5, 0]], "relaxed_in": "r²SCAN", "starting_structure": "a calculated one from the Materials Project", "slab": {"atoms": 78, "thickness_A": 13.2, "surface_cell": {"a": 8.86, "b": 10.22, "gamma": 90.0}}}, "values": {"mean_surface_energy_J_per_m2": 1.65, "work_function_eV": [4.3, 4.01], "mean_tensile_surface_stress_averaged_over_directions_N_per_m": 0.2, "outer_atoms_move_out_from_slab_middle_A": [{"Al": -0.09}, {"Al": -0.02}], "moment_within_spheres_of_topmost_atoms_μB": [{"Mn": {"least": 3.14, "greatest": 3.57}}, {"Mn": {"least": 3.59, "greatest": 3.95}}], "their_moment_within_spheres_in_the_crystal_μB": [{"Mn": 2.71}, {"Mn": 2.71}]}, "ground_state": {"method": "r²SCAN", "program": "our DFT code", "energy_above_hull_meV_per_atom": 0, "magnetic_order_without_4f_moments": "antiferromagnetic"}, "notes_on_the_results": {"notes": ["Another cut of this face gives 1.67 J/m², as the mean of its two sides.", "The remaining notes are on the crystal's structure and ground state.", "Against the structure on which the magnetic orders were first compared, the lowest one's relaxation strains the crystal by up to 2.4% and shifts atoms by up to 0.04 Å."]}, "run_times": {"this_property": ["The learned potential PET-OMat, first guess at the structure, which DFT may not use (26 atoms): 12 s on 4 vCPUs (AMD EPYC).", "The learned potential PET-OMat, screening and relaxations of candidate slabs, 4 runs: from 36 s (at most 96 atoms, 1 face) to 3.5 min (at most 191 atoms, 6 faces) on 16 vCPUs (AMD EPYC), summing to 7.0 min.", "Our DFT code, r²SCAN relaxation in a fixed cell, 5 runs (spin-polarised, cell with vacuum): from 1.9 min (52 atoms, 24 k-points, 5 steps) to 6.9 min (78 atoms, 20 k-points, 5 steps) on 16 vCPUs (AMD EPYC), summing to 20 min.", "Our DFT code, r²SCAN single point, 8 runs (spin-polarised): from 62 s (26 atoms, 616 k-points) to 11 min (78 atoms, 42 k-points, cell with vacuum) on 16 vCPUs (AMD EPYC), summing to 28 min.", "Together these used 15 vCPU-hours.", "These runs were for 5 cuts of its faces together."]}}